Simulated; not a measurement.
{"formula": "YSc2RhPd2Sn3", "space_group": "Amm2", "property": "plasma frequency and Fermi velocity", "method": {"name": "r²SCAN", "program": "The DFT code and BoltzTraP2 26.3.1", "known_error": "In our tests on 28 metals, its plasma frequencies missed the measured ones by 13% in the median and were mostly too high, most of all in the magnets Fe and FeSn, at 1.7 and 2.6 times the measured."}, "notes": ["BoltzTraP2 interpolated the bands from 502 irreducible k-points. The sums over the Fermi surface are at 300 K, without spin–orbit coupling. The plasma frequency is Drude's, unscreened. All electrons are taken to have one mean free path λ, which isn't calculated. Correlations that make electrons heavier are left out."], "caution": "Some of these results are doubtful; see the notes after them.", "structure": {"cell": {"a": 3.613, "b": 13.129, "c": 7.556}, "sites": [["Y", "2a", 0, 0, 0], ["Sc", "4d", 0, 0.1962, 0.4074], ["Rh", "2a", 0, 0, 0.6005], ["Pd", "4e", 0.5, 0.1699, 0.1057], ["Sn", "2b", 0.5, 0, 0.3393], ["Sn", "4e", 0.5, 0.1365, 0.735]], "relaxed_in": "r²SCAN", "starting_structure": "a calculated one from the Open Quantum Materials Database"}, "values": {"plasma_frequency_eV": 2.9, "rms_fermi_velocity_1e5_m_per_s": 4.25, "resistivity_times_mean_free_path_1e-16_ohm_m2": 26.3, "lowest_plasma_frequency_eV": 1.3, "highest_plasma_frequency_eV": 4.66, "resistivity_times_mean_free_path_along_best_axis_1e-16_ohm_m2": 11.0, "resistivity_times_mean_free_path_along_worst_axis_1e-16_ohm_m2": 88.2}, "ground_state": {"method": "r²SCAN", "program": "dft", "energy_above_hull_meV_per_atom": 14, "magnetic_order": "none"}, "notes_on_the_results": {"notes": ["The plasma frequency is 4.66 eV along a, 1.34 along b and 1.30 along c, with a root mean square of 2.90. On their own k-mesh, these sums have 0.35 states per eV and atom at the Fermi level.", "The resistivity times λ is 11.0 × 10⁻¹⁶ Ω m² along a, 84.8 along c and 88.2 along b, with a harmonic mean of 26.3.", "Its free electrons move almost only along one direction. Such a metal often opens a gap by a Peierls distortion, which needs a larger cell or less symmetry than the relaxation allows."]}, "run_times": {"this_property": ["r²SCAN single point with band energies (9 atoms, 256 k-points, bands at 78 k-points): 34 s on 4 vCPUs (AMD EPYC).", "r²SCAN single point with band energies, 4 runs (9 atoms, 256 k-points): from 19 s (bands at 200 k-points) to 35 s (bands at 502 k-points) on 16 vCPUs (AMD EPYC), summing to 1.7 min.", "BoltzTraP2, band interpolation and Boltzmann transport, 3 runs (9 atoms, 5 bands): from 3 s (78 irreducible k-points) to 4 s (502 irreducible k-points) on 4 vCPUs, summing to 11 s.", "Together these used 30 vCPU-minutes."]}}